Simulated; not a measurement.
{"formula": "C8H6CuN3", "space_group": "P2_1/c", "property": "spin–orbit splittings at the band edges", "method": {"name": "r²SCAN with spin–orbit coupling", "program": "dft", "known_error": "In our tests on 11 semiconductors with no atom heavier than tellurium, r²SCAN's split-off energies were typically 5% under the measured ones (in Carrier and Wei, arXiv:cond-mat/0403409), while its gaps are usually too narrow, and its spin splittings have had only one test against measurement (Sakano et al., arXiv:1205.3005)."}, "notes": ["The bands, and so the gap, were made self-consistent with spin–orbit coupling, with no atom moved.", "The crystal has an inversion, which with time reversal keeps every level twofold, so no band's spins are split.", "Coordinates of k are in the reciprocal axes of the conventional cell.", "The remaining notes are on the crystal's structure and ground state.", "The gap in r²SCAN+rVV10 is typically 20 to 30% too narrow, by our tests."], "structure": {"cell": {"a": 5.902, "b": 12.58, "c": 10.625, "beta": 120.73}, "sites": [["Cu", "4e", 0.1005, 0.056, 0.2292], ["C", "4e", 0.0731, 0.2439, 0.8751], ["C", "4e", 0.1661, 0.1634, 0.9773], ["C", "4e", 0.1992, 0.0586, 0.6765], ["C", "4e", 0.4039, 0.7, 0.4797], ["C", "4e", 0.4365, 0.1397, 0.0558], ["C", "4e", 0.4401, 0.0645, 0.6852], ["C", "4e", 0.4604, 0.5574, 0.3345], ["C", "4e", 0.4855, 0.2212, 0.4155], ["N", "4e", 0.2112, 0.5181, 0.2702], ["N", "4e", 0.2277, 0.1974, 0.3432], ["N", "4e", 0.3946, 0.0086, 0.2154], ["H", "4e", 0.0283, 0.1161, 0.9924], ["H", "4e", 0.0233, 0.1049, 0.611], ["H", "4e", 0.1357, 0.7377, 0.1866], ["H", "4e", 0.1927, 0.6868, 0.4236], ["H", "4e", 0.393, 0.6727, 0.1114], ["H", "4e", 0.5028, 0.1159, 0.6275]], "relaxed_in": "r²SCAN+rVV10", "starting_structure": "a measured one from the Crystallography Open Database"}, "values": {"r²SCAN_gap_without_the_coupling_eV": 1.44, "r²SCAN_gap_with_the_coupling_eV": 1.43, "valence_top_at": "near k = (0.46, 0.04, 0)", "conduction_bottom_at": "Γ", "valence_spin_splitting_meV": 0, "valence_spin_splitting_coefficient_α_eV_Å": 0, "conduction_spin_splitting_meV": 0, "conduction_spin_splitting_coefficient_α_eV_Å": 0}, "ground_state": {"method": "r²SCAN+rVV10", "program": "dft", "energy_above_hull_meV_per_atom": 205, "magnetic_order": "none"}, "notes_on_the_results": {"notes": ["Without the coupling, neither edge is a threefold level that lies clear of the other bands, so no split-off energy is given.", "The remaining notes are on the crystal's structure and ground state.", "Its volume ends 7% smaller than in the measured structure from which it began. The calculation leaves out thermal and zero-point expansion."]}, "run_times": {"this_property": ["r²SCAN single point, 2 runs (72 atoms): 10 s (20 k-points) and 18 s (60 k-points) on 16 vCPUs (AMD EPYC).", "r²SCAN single point with band energies, 3 runs (72 atoms, 20 k-points): from 14 s (bands at 10 k-points) to 31 s (bands at 64 k-points) on 16 vCPUs (AMD EPYC), summing to 63 s.", "r²SCAN+SOC single point with band energies (72 atoms, 20 k-points, with a search for the band edges over many further k-points): 40 s on 16 vCPUs (AMD EPYC).", "Together these used 35 vCPU-minutes."]}}